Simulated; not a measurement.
{"formula": "TaVNi", "space_group": "Imma", "property": "plasma frequency and Fermi velocity", "method": {"name": "r²SCAN", "program": "The DFT code and BoltzTraP2 26.3.1", "known_error": "In our tests on 28 metals, its plasma frequencies missed the measured ones by 13% in the median and were mostly too high, most of all in the magnets Fe and FeSn, at 1.7 and 2.6 times the measured."}, "notes": ["BoltzTraP2 interpolated the bands from 2744 irreducible k-points. The sums over the Fermi surface are at 300 K, without spin–orbit coupling. The plasma frequency is Drude's, unscreened. All electrons are taken to have one mean free path λ, which isn't calculated. Correlations that make electrons heavier are left out.", "These are the figures of the magnetic order that is given, and can change much with that order."], "caution": "The crystal's structure or ground state is in some doubt; see the notes after the results.", "values": {"plasma_frequency_eV": 3.25, "rms_fermi_velocity_1e5_m_per_s": 2.29, "resistivity_times_mean_free_path_1e-16_ohm_m2": 11.7, "lowest_plasma_frequency_eV": 2.76, "highest_plasma_frequency_eV": 3.53, "resistivity_times_mean_free_path_along_best_axis_1e-16_ohm_m2": 9.71, "resistivity_times_mean_free_path_along_worst_axis_1e-16_ohm_m2": 16.0, "spin_polarisation_of_current_percent": -7}, "structure": {"cell": {"a": 4.777, "b": 4.956, "c": 6.988}, "sites": [["Ta", "4e", 0, 0.25, 0.6225], ["V", "4c", 0.25, 0.25, 0.25], ["Ni", "4a", 0, 0, 0]], "relaxed_in": "r²SCAN", "starting_structure": "a calculated one from the Alexandria database"}, "ground_state": {"method": "r²SCAN", "program": "dft", "energy_above_hull_meV_per_atom": 50, "magnetic_order": "ferromagnetic"}, "notes_on_the_results": {"notes": ["The plasma frequency is 3.53 eV along a, 3.41 along b and 2.76 along c, with a root mean square of 3.25.", "The resistivity times λ is 9.71 × 10⁻¹⁶ Ω m² along a, 11.0 along b and 16.0 along c, with a harmonic mean of 11.7.", "The mean plasma frequency is 2.22 eV for the majority spin and 2.38 eV for the minority spin, which add in squares. In these sums the two spins have 0.49 and 0.57 states per eV and atom, with root-mean-square velocities of 2.31 and 2.28 × 10⁵ m/s. With one relaxation time, the current's spin polarisation is 7%, in favour of the minority spin.", "The remaining notes are on the crystal's structure and ground state.", "Another structure of this formula, one from the Materials Project in space group Amm2, lies 38 meV per atom below the crystal.", "DFT often gives a metal weak moments that the real one lacks, so this one's may not be real."]}, "run_times": {"this_property": ["r²SCAN single point with band energies, 11 runs (6 atoms, 1,152 k-points, spin-polarised): from 13 s (bands at 686 k-points) to 35 s (bands at 320 k-points) on 16 vCPUs, summing to 4.8 min.", "BoltzTraP2, band interpolation and Boltzmann transport, 4 runs (6 atoms): from 9 s (12 bands, 171 irreducible k-points) to 41 s (13 bands, 2,744 irreducible k-points) on 4 vCPUs (Intel Xeon), summing to 69 s.", "Together these used 82 vCPU-minutes."]}}